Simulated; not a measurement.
{"formula": "Sr3In4Sn2", "space_group": "C2/m", "property": "relaxed structure and formation energy", "method": {"name": "r²SCAN", "program": "dft", "known_error": "On alloys and other crystals with few anions or none in our tests, it missed measured formation enthalpies by 0.05 eV per atom and volumes by 1.5% on average. Its competing phases and elements may have used any of our builds. Put on one zero, their energies agreed within 0.13 meV per atom in nine of ten, but about one magnetic run in fifty ended in another state."}, "notes": ["A learned potential took the relaxation's first steps, and DFT finished it. No distortion of lower symmetry was looked for, except any that an order of spins or orbitals brings, so the crystal may be unstable against one.", "The values with spin–orbit coupling rest on a further run, with no atom moved. All the others leave it out.", "The hull is built from a list of measured and predicted phases of these elements, in the same method. Most of those were relaxed by a learned potential and then loosely by DFT, which in a few left the potential's cell as it was.", "The states at the Fermi level are averaged over about 0.1 eV.", "A label such as Sr1 counts that element's sites, in the structure's order.", "The formation energy is relative to fcc Sr (ferromagnetic in r²SCAN, unlike the real metal; the moments lower that metal by about 8 meV per Sr atom), tetragonal In and grey Sn.", "Our list of phases has no other structure of this formula, so none was compared.", "r²SCAN puts grey tin, the reference for Sn, about 0.1 eV per atom too far below white tin, the metal (against the real difference in Mehl et al., arXiv:2010.07168). So a metal's formation energy can be about 0.1 eV too high for each Sn atom, as our fit to measured intermetallics also finds, with a wide scatter. That changes its energy above the hull only where elemental Sn is a competing phase."], "structure": {"cell": {"a": 12.585, "b": 4.835, "c": 9.601, "beta": 106.35}, "sites": [["Sr", "2a", 0, 0, 0], ["Sr", "4i", 0.3148, 0, 0.3517], ["In", "4i", 0.0021, 0, 0.3457], ["In", "4i", 0.2464, 0, 0.917], ["Sn", "4i", 0.387, 0, 0.7181]], "relaxed_in": "r²SCAN", "before_relaxation": {"source": "a calculated one from the Alexandria database", "space_group": "C2/m", "cell": {"a": 12.507, "b": 4.913, "c": 9.698, "beta": 108.54}, "sites": [["Sr", "2a", 0, 0, 0], ["Sr", "4i", 0.3144, 0, 0.3536], ["In", "4i", 0.0003, 0, 0.3441], ["In", "4i", 0.247, 0, 0.9167], ["Sn", "4i", 0.3877, 0, 0.7188]]}}, "values": {"formation_energy_eV_per_atom": -0.602, "energy_above_hull_meV_per_atom": 27, "cohesive_energy_eV_per_atom": 2.99, "band_gap_eV": 0.0, "states_at_fermi_level_per_eV_per_atom": 0.21, "unenhanced_sommerfeld_coefficient_mJ_per_K2_per_mol_of_atoms": 0.49, "density_g_per_cm3": 5.69, "volume_Å3_per_atom": 31.14, "magnetic_order": "none", "formation_energy_with_spin_orbit_eV_per_atom": -0.606, "band_gap_with_spin_orbit_eV": 0.0, "states_at_fermi_level_with_spin_orbit_per_eV_per_atom": 0.21, "dimensions_of_bonding": 3, "is_polar": false, "nearest_neighbours_Å": {"In–In": 2.88, "In–Sn": 2.94, "Sr–In": 3.31, "Sr–Sn": 3.38}, "neighbours": {"Sr1": "8 In (2 at 3.31, 2 at 3.41 and 4 at 3.90 Å) and 4 Sn at 3.61 Å", "Sr2": "4 Sn (1 at 3.38, 2 at 3.43 and 1 at 3.99 Å) and 8 In (4 at 3.39 to 3.46 and 4 at 3.92 to 4.02 Å)", "In1": "2 Sn at 2.94 Å, 2 In at 2.98 and 3.42 Å and 6 Sr (3 at 3.31 to 3.39 and 3 at 3.92 to 3.98 Å)", "In2": "3 In (2 at 2.88 and 1 at 3.42 Å), 1 Sn at 2.95 Å and 6 Sr (3 at 3.41 to 3.46 and 3 at 3.90 to 4.02 Å)", "Sn": "3 In (2 at 2.94 and 1 at 2.95 Å) and 6 Sr at 3.38 to 3.99 Å"}, "lowest_mixture_of_other_formulas": [{"formula": "SrInSn", "space_group": "P6_3/mmc", "share_of_atoms": 0.667, "formation_energy_eV_per_atom": -0.633, "structure_is_by_analogy": true}, {"formula": "SrIn2", "space_group": "P6_3/mmc", "share_of_atoms": 0.333, "formation_energy_eV_per_atom": -0.621, "structure_is_from": "the Materials Project"}], "energy_above_that_mixture_meV_per_atom": 27}, "notes_on_the_results": {"notes": ["The relaxed crystal is itself among the listed phases, one from Alexandria.", "No moments survive from a start with parallel spins.", "It has no gap, as the valence and conduction bands overlap, by at least 0.38 eV.", "With spin–orbit coupling it has no gap, as the valence and conduction bands overlap by at least 0.35 eV. Without it there is none, as they overlap by at least 0.38 eV. The two overlaps come from different k-points, so a change in them needn't all be the coupling's."]}, "run_times": {"relaxation_and_ground_state": ["The learned potential PET-MAD, first guess at the structure, which DFT may not use (9 atoms): 11 s on 4 vCPUs (AMD EPYC).", "r²SCAN single point, 2 runs (9 atoms): 13 s (120 k-points, light settings) and 14 s (30 k-points, spin-polarised) on 4 vCPUs (AMD EPYC).", "r²SCAN single point, 2 runs (9 atoms): 9 s (120 k-points, spin-polarised, light settings) and 15 s (375 k-points) on 16 vCPUs (AMD EPYC).", "r²SCAN relaxation (9 atoms, 162 k-points, 8 steps): 22 s on 16 vCPUs (AMD EPYC).", "r²SCAN single point with band energies, 3 runs (9 atoms, 192 k-points): from 13 s (bands at 66 k-points) to 17 s (bands at 229 k-points) on 16 vCPUs (AMD EPYC), summing to 43 s.", "r²SCAN single point with density of states (9 atoms, 81 k-points, 648-point k-mesh for the density of states): 9 s on 16 vCPUs (AMD EPYC).", "r²SCAN+SOC single point with density of states (9 atoms, 81 k-points, 648-point k-mesh for the density of states): 47 s on 16 vCPUs (AMD EPYC).", "r²SCAN+SOC single point with band energies (9 atoms, 81 k-points, bands at 11 k-points): 16 s on 16 vCPUs (AMD EPYC).", "Together these used 45 vCPU-minutes."]}}